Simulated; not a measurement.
{"formula": "CsTmCdTe3", "space_group": "Cmcm", "property": "formation and cohesive energy", "units": {"formation energy": "eV per atom"}, "notes": ["The measured volume is a single paper's, mostly at room temperature, and other papers' can differ from it by 1 or 2%.", "These energies are for 0 K, without zero-point motion, and without spin–orbit coupling unless their method names it.", "The starting structure is a measured one from the Crystallography Open Database, with 12 atoms in the primitive cell.", "Our PAW files hold the 4f electrons of Tm in the core, as those of a trivalent ion, so its 4f moments and levels are left out unless a method treats that shell by name.", "A method without structure_from relaxed the crystal itself. Its time sums all of its runs on this crystal, with any search of magnetic orders. A method with structure_from starts from that ground state, whose runs its time leaves out, and so does one with relaxed_again_from, which then relaxes the crystal by its own method. Runs on elements and free atoms, which many crystals share, are mostly left out too. Machines differ, so like runs' times can differ severalfold. K-points are counted before symmetry."], "calculated": {"the local density approximation": [{"method": "LDA", "program": "our DFT code", "notes": ["Its PAW files were made for PBE, and in tests two programs' LDA formation energies typically differed by 0.01 eV per atom, and by 0.02 in oxides."], "values": {"formation energy": -1.063}, "volume_above_measured_percent": -7.4, "vCPU_hours": 0.28, "longest_run": "Our DFT code, LDA relaxation (12 atoms, 24 k-points, 11 steps): 2.8 min on 4 vCPUs (Intel Xeon)"}], "GGAs": [{"method": "AM05", "program": "VASP 6.6.1", "values": {"formation energy": -1.043}, "volume_above_measured_percent": 1.2}, {"method": "BLYP", "program": "our DFT code", "values": {"formation energy": -1.132}, "volume_above_measured_percent": 14.9, "vCPU_hours": 0.25, "longest_run": "Our DFT code, BLYP relaxation (12 atoms, 24 k-points, 13 steps): 1.9 min on 4 vCPUs (AMD EPYC)"}, {"method": "PBE", "program": "VASP 6.6.1", "values": {"formation energy": -1.074}, "volume_above_measured_percent": 5.6}, {"method": "PBE", "program": "our DFT code", "values": {"formation energy": -1.077}, "volume_above_measured_percent": 5.6, "vCPU_hours": 0.3, "longest_run": "Our DFT code, PBE relaxation (12 atoms, 24 k-points, 10 steps): 2.8 min on 4 vCPUs (Intel Xeon)"}, {"method": "PBEsol", "program": "our DFT code", "values": {"formation energy": -1.053}, "volume_above_measured_percent": -2.5, "vCPU_hours": 0.38, "longest_run": "Our DFT code, PBEsol relaxation (12 atoms, 24 k-points, 12 steps): 3.2 min on 4 vCPUs (Intel Xeon)"}, {"method": "PBEsol", "program": "VASP 6.6.1", "values": {"formation energy": -1.049}, "volume_above_measured_percent": -2.3}, {"method": "revPBE", "program": "our DFT code", "values": {"formation energy": -1.09}, "volume_above_measured_percent": 11.6, "vCPU_hours": 0.22, "longest_run": "Our DFT code, revPBE relaxation (12 atoms, 24 k-points, 11 steps): 1.7 min on 4 vCPUs (AMD EPYC)"}, {"method": "RPBE", "program": "our DFT code", "values": {"formation energy": -1.083}, "volume_above_measured_percent": 13.4, "vCPU_hours": 0.22, "longest_run": "Our DFT code, RPBE relaxation (12 atoms, 24 k-points, 11 steps): 1.7 min on 4 vCPUs (AMD EPYC)"}], "GGAs with dispersion forces": [{"method": "BEEF-vdW", "program": "VASP 6.6.1", "values": {"formation energy": -1.079}, "volume_above_measured_percent": 7.5}, {"method": "optB86b-vdW", "program": "VASP 6.6.1", "values": {"formation energy": -1.084}, "volume_above_measured_percent": -1.3}, {"method": "optB88-vdW", "program": "VASP 6.6.1", "values": {"formation energy": -1.114}, "volume_above_measured_percent": 0.6}, {"method": "PBE+D3", "program": "our DFT code", "values": {"formation energy": -1.048}, "volume_above_measured_percent": -2.0, "vCPU_hours": 0.38, "longest_run": "Our DFT code, PBE+D3 relaxation (12 atoms, 24 k-points, 9 steps): 2.6 min on 4 vCPUs (Intel Xeon)"}, {"method": "rev-vdW-DF2", "program": "VASP 6.6.1", "values": {"formation energy": -1.072}, "volume_above_measured_percent": -0.8}, {"method": "revPBE+D3", "program": "our DFT code", "values": {"formation energy": -1.017}, "volume_above_measured_percent": -2.8, "vCPU_hours": 0.34, "longest_run": "Our DFT code, revPBE+D3 relaxation (12 atoms, 24 k-points, 10 steps): 2.8 min on 4 vCPUs (Intel Xeon)"}, {"method": "rVV10", "program": "VASP 6.6.1", "values": {"formation energy": -1.046}, "volume_above_measured_percent": 2.1}, {"method": "vdW-DF-cx", "program": "VASP 6.6.1", "values": {"formation energy": -1.069}, "volume_above_measured_percent": -2.7}, {"method": "vdW-DF2", "program": "VASP 6.6.1", "values": {"formation energy": -1.093}, "volume_above_measured_percent": 11.3}, {"method": "vdW-DF3-opt2", "program": "VASP 6.6.1", "values": {"formation energy": -1.069}, "volume_above_measured_percent": -1.9}], "meta-GGAs": [{"method": "LAK", "program": "VASP 6.6.1", "values": {"formation energy": -1.201}, "volume_above_measured_percent": 7.3}, {"method": "MS2", "program": "VASP 6.6.1", "values": {"formation energy": -1.109}, "volume_above_measured_percent": 1.3}, {"method": "revTPSS", "program": "VASP 6.6.1", "notes": ["In our tests this functional took one or more elements, which it isn't run on, to energies that seem too low by over 0.1 eV per atom. A compound could do the same."], "values": {"formation energy": -1.105}, "volume_above_measured_percent": 1.7}, {"method": "r²SCAN", "program": "our DFT code", "values": {}, "volume_above_measured_percent": 3.2}, {"method": "r²SCAN", "program": "VASP 6.6.1", "values": {}, "volume_above_measured_percent": 3.2}, {"method": "r²SCAN+D3", "program": "our DFT code", "values": {"formation energy": -1.276}, "volume_above_measured_percent": -0.2, "vCPU_hours": 0.23, "longest_run": "Our DFT code, r²SCAN+D3 relaxation (12 atoms, 24 k-points, 7 steps): 88 s on 4 vCPUs (Intel Xeon)"}, {"method": "r²SCAN+D4", "program": "our DFT code", "values": {"formation energy": -1.273}, "volume_above_measured_percent": 1.2, "vCPU_hours": 0.26, "longest_run": "Our DFT code, r²SCAN+D4 relaxation (12 atoms, 24 k-points, 7 steps): 92 s on 4 vCPUs (Intel Xeon)"}, {"method": "r²SCAN+rVV10", "program": "our DFT code", "values": {}, "volume_above_measured_percent": -0.7}, {"method": "SCAN", "program": "VASP 6.6.1", "values": {"formation energy": -1.196}, "volume_above_measured_percent": 1.8}, {"method": "r²SCAN+rVV10, corrected for spin–orbit coupling", "program": "our DFT code", "structure_from": "r²SCAN+rVV10", "spin_orbit_shift_from": {}, "values": {}}, {"method": "r²SCAN, corrected for spin–orbit coupling", "program": "our DFT code", "structure_from": "r²SCAN", "spin_orbit_shift_from": {}, "values": {}}], "hybrid functionals": [{"method": "B3LYP", "program": "our DFT code", "values": {"formation energy": -1.291}, "volume_above_measured_percent": 11.3, "vCPU_hours": 5.5, "longest_run": "Our DFT code, B3LYP relaxation (12 atoms, 20 k-points, 10 steps): 18 min on 16 vCPUs (Intel Xeon)"}, {"method": "HSE06", "program": "our DFT code", "values": {"formation energy": -1.253}, "volume_above_measured_percent": 4.0, "vCPU_hours": 5.3, "longest_run": "Our DFT code, HSE06 relaxation (12 atoms, 20 k-points, 5 steps): 10 min on 16 vCPUs (Intel Xeon)"}, {"method": "HSE06+D3", "program": "our DFT code", "values": {}, "volume_above_measured_percent": -6.1, "vCPU_hours": 4.9, "H100_GPU_hours": 0.00093, "longest_run": "Our DFT code, HSE06+D3 relaxation (12 atoms, 20 k-points, 7 steps): 15 min on 16 vCPUs (AMD EPYC)"}, {"method": "HSEsol", "program": "our DFT code", "values": {"formation energy": -1.244}, "volume_above_measured_percent": -1.3, "vCPU_hours": 3.2, "longest_run": "Our DFT code, HSEsol relaxation (12 atoms, 20 k-points, 6 steps): 9.7 min on 16 vCPUs (Intel Xeon)"}, {"method": "PBE0", "program": "our DFT code", "values": {}, "volume_above_measured_percent": 3.7, "vCPU_hours": 4.3, "longest_run": "Our DFT code, PBE0 relaxation (12 atoms, 20 k-points, 5 steps): 13 min on 16 vCPUs (AMD EPYC)"}, {"method": "r²SCAN0", "program": "our DFT code", "values": {"formation energy": -1.395}, "volume_above_measured_percent": 2.6, "vCPU_hours": 2.8, "longest_run": "Our DFT code, r²SCAN0 relaxation (12 atoms, 20 k-points, 4 steps): 8.3 min on 16 vCPUs (Intel Xeon)"}, {"method": "r²SCANh", "program": "our DFT code", "values": {"formation energy": -1.333}, "volume_above_measured_percent": 3.0, "vCPU_hours": 2.7, "longest_run": "Our DFT code, r²SCANh relaxation (12 atoms, 20 k-points, 4 steps): 7.4 min on 16 vCPUs (Intel Xeon)"}, {"method": "HSE06, corrected for spin–orbit coupling", "program": "our DFT code", "structure_from": "HSE06", "spin_orbit_shift_from": {"formation energy": "r²SCAN+SOC in VASP"}, "values": {"formation energy": -1.241}}]}, "without_a_value": [{"methods": ["HSE06 in VASP"], "why": "Our set-up doesn't run it."}, {"methods": ["r²SCAN in ABINIT"], "why": "Our set-up doesn't run it."}, {"methods": ["r²SCAN-L in VASP"], "why": "Our set-up doesn't run it."}, {"methods": ["OFR2 in VASP"], "why": "Our set-up doesn't run it."}], "notes_on_the_results": {"notes_on_several_methods": [{"methods": ["r²SCAN", "r²SCAN+rVV10", "r²SCAN+rVV10, corrected for spin–orbit coupling", "r²SCAN, corrected for spin–orbit coupling"]}]}}